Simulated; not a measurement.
{"formula": "Y2NbRuSi2", "space_group": "P-4m2", "property": "magnetic moments under pressure", "method": {"name": "r²SCAN, from cells of slightly less and more volume with the shape and atoms relaxed, at 0 K", "program": "dft", "known_error": "In our tests of r²SCAN on three strongly magnetic metals, the net moment's fall with pressure was within 12% of the measured one in two of them, but three times too small in YFe₂, and in 29 crystals whose d ln m/d ln V was 1 or more, another meta-GGA found no magnetic order in half, and typically differed by a factor of two in the rest."}, "notes": ["The remaining notes are on the crystal's structure and ground state.", "r²SCAN can give a metal moments that are too large, or that the real one lacks, and can choose the wrong order."], "values": {"log_moment_slope_with_log_volume": 1.71, "hydrostatic_bulk_modulus_GPa": 109}, "structure": {"cell": {"a": 3.97, "c": 7.506}, "sites": [["Y", "2g", 0, 0.5, 0.3474], ["Nb", "1a", 0, 0, 0], ["Ru", "1b", 0.5, 0.5, 0], ["Si", "2g", 0, 0.5, 0.7753]], "relaxed_in": "r²SCAN", "starting_structure": "a calculated one from the Open Quantum Materials Database"}, "ground_state": {"method": "r²SCAN", "program": "dft", "energy_above_hull_meV_per_atom": 84, "magnetic_order": "antiferromagnetic"}, "notes_on_the_results": {"notes": ["With 2% less and more volume (steps of 0.02 in ln V), and the shape and atoms relaxed, in the same magnetic order, the pressure changes by +2.30 and −2.07 GPa, which is a bulk modulus of 109 GPa. Each 1% of volume changes a by 0.31% and c by 0.38%.", "The integral of the spin density's size, which is 0.19 μB per atom, changes by −3.48% when squeezed and by +3.35% when stretched, so d ln m/d ln V is 1.71."]}, "run_times": {"this_property": ["r²SCAN relaxation in a fixed cell, 5 runs (12 atoms, 392 k-points, spin-polarised): from 18 s (1 step) to 43 s (4 steps) on 16 vCPUs (AMD EPYC), summing to 2.7 min."]}}